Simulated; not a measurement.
{"formula": "Hg2CdTe2S", "space_group": "Cmc2_1", "property": "relaxed structure and formation energy", "method": {"name": "r²SCAN+rVV10", "program": "dft", "known_error": "On compounds with a large volume per atom in our tests, it missed measured formation enthalpies by 0.06 eV per atom and volumes by 1.7% on average. Its competing phases and elements may have used one too. Put on one zero, their energies agreed within 0.13 meV per atom in nine of ten, but about one magnetic run in fifty ended in another state."}, "notes": ["A learned potential took the relaxation's first steps, and DFT finished it. No distortion of lower symmetry was looked for, except any that an order of spins or orbitals brings, so the crystal may be unstable against one.", "The values with spin–orbit coupling rest on a further run, with no atom moved. All the others leave it out.", "The hull is built from a list of measured and predicted phases of these elements, in the same method. Most of those were relaxed by a learned potential and then loosely by DFT, which in a few left the potential's cell as it was.", "Our list of phases has no other structure of this formula, so none was compared.", "Its two gaps alone don't show whether spin–orbit coupling has inverted the bands.", "With spin–orbit coupling a gap in r²SCAN+rVV10 is usually too narrow, unless the bands are inverted, so it needn't be nearer the real one than the gap without."], "caution": "Some of these results are doubtful; see the notes after them.", "values": {"formation_energy_eV_per_atom": -0.313, "energy_above_hull_meV_per_atom": 56, "cohesive_energy_eV_per_atom": 2.13, "band_gap_eV": 0.21, "gap_is_direct": true, "least_direct_gap_eV": 0.21, "density_g_per_cm3": 7.1, "volume_Å3_per_atom": 31.24, "magnetic_order": "none", "formation_energy_with_spin_orbit_eV_per_atom": -0.321, "band_gap_with_spin_orbit_eV": 0.06, "least_direct_gap_with_spin_orbit_eV": 0.06, "dimensions_of_bonding": 3, "is_polar": true, "nearest_neighbours_Å": {"Cd–S": 2.53, "Hg–S": 2.58, "Hg–Te": 2.81}, "neighbours": {"Hg": "1 S at 2.58 Å and 3 Te (1 at 2.81, 1 at 2.82 and 1 at 2.83 Å) [HgSTe₃ tetrahedron, angles 105 to 115°]", "Cd": "2 S at 2.53 and 2.54 Å (119° apart) and 2 Te at 2.83 Å [CdS₂Te₂ tetrahedron, angles 99 to 119°]", "Te": "3 Hg (1 at 2.81, 1 at 2.82 and 1 at 2.83 Å) and 1 Cd at 2.83 Å", "S": "2 Cd at 2.53 and 2.54 Å and 2 Hg at 2.58 Å"}, "lowest_mixture_of_other_formulas": [{"formula": "HgTe", "space_group": "F-43m", "share_of_atoms": 0.667, "formation_energy_eV_per_atom": -0.161, "structure_is_from": "the Materials Project"}, {"formula": "CdS", "space_group": "P6_3mc", "share_of_atoms": 0.333, "formation_energy_eV_per_atom": -0.786, "structure_is_from": "the Materials Project"}], "energy_above_that_mixture_meV_per_atom": 56}, "structure": {"cell": {"a": 13.361, "b": 7.68, "c": 7.307}, "sites": [["Hg", "8b", 0.1575, 0.1805, 0], ["Cd", "4a", 0, 0.3595, 0.4562], ["Te", "8b", 0.1608, 0.1709, 0.6125], ["S", "4a", 0, 0.3436, 0.1097]], "relaxed_in": "r²SCAN+rVV10", "before_relaxation": {"source": "a calculated one from the Alexandria database", "space_group": "Cmc2_1", "cell": {"a": 13.583, "b": 7.823, "c": 7.421}, "sites": [["Hg", "8b", 0.1572, 0.1793, 0], ["Cd", "4a", 0, 0.3591, 0.4593], ["Te", "8b", 0.1611, 0.1709, 0.6128], ["S", "4a", 0, 0.344, 0.1115]]}}, "notes_on_the_results": {"notes": ["With a gap as narrow as this crystal's, r²SCAN+rVV10 can put the wrong valley lowest, as it does in Ge.", "Through its 3 Te and 1 S, Hg shares corners with 7 Hg (Hg–S/Te–Hg 107 to 109°) and 5 Cd. Through its 2 Te and 2 S, Cd shares corners with 10 Hg and 2 Cd (Cd–S–Cd 113°).", "The formation energy is relative to solid Hg, hcp Cd, trigonal Te and orthorhombic S₈.", "No moments survive from a start with parallel spins.", "The band gap is direct, at Γ.", "In r²SCAN+rVV10, a gap as narrow as this crystal's is often half the real one, or less."]}, "run_times": {"relaxation_and_ground_state": ["The learned potential PET-MAD, first guess at the structure, which DFT may not use (12 atoms): 8 s on 4 vCPUs (AMD EPYC).", "r²SCAN+rVV10 single point, 6 runs (12 atoms): from 12 s (36 k-points) to 41 s (5×5×5 k-mesh) on 4 vCPUs (Intel Xeon), summing to 2.5 min.", "r²SCAN+rVV10 relaxation (12 atoms, 72 k-points, 6 steps): 83 s on 4 vCPUs (Intel Xeon Platinum 8488C).", "r²SCAN+rVV10 single point with band energies, 3 runs (12 atoms, 72 k-points): from 23 s (bands at 4 k-points) to 87 s (bands at 76 k-points) on 4 vCPUs (Intel Xeon), summing to 2.5 min.", "r²SCAN+rVV10+SOC single point with band energies (12 atoms, 36 k-points, bands at 9 k-points): 96 s on 4 vCPUs (Intel Xeon Platinum 8259CL).", "r²SCAN+rVV10+SOC single point with band energies (12 atoms, 36 k-points, with a search for the band edges over many further k-points): 30 s on 16 vCPUs (Intel Xeon).", "Together these used 41 vCPU-minutes."]}}